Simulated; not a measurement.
{"step": "CH3NH* → CH3N* + H*", "face": "ScSi(010)", "about": "Part of a network of reactions for the thermal atomic layer deposition of ScSi on itself. The slab was cut from the crystal at rev-vdW-DF2's lattice (a = 3.975, b = 9.870, c = 3.658 Å), and is 7.6 Å thick, with its lowest 50% of atoms held and Sc and Si outermost. In rev-vdW-DF2 it had the lowest surface energy of 26 endings of 9 low-index faces that aren't polar, each in its smallest cell, at chemical potentials midway between those of the film's equilibria with its two neighbouring solids. In rev-vdW-DF2's tests of this slab with Cl, CO and an adatom, a finer k-mesh than the energies' moved an energy of adsorption by up to 0.01 eV (0.6%), a wider cell (where the site was the same) by 0.007 eV (0.3%), and more held layers by 0.02 eV (1.1%), where the percentages are of those energies' mean size. Its low work function can bring the program's warning of density in the vacuum, but 7.5 Å more vacuum moved the energies of HN(CH₃)₂, CH₃ and Br by at most 0.001 eV (0.1% of their binding).", "method": "Plane-wave PAW DFT in our DFT code. rev-vdW-DF2 made the structures and vibrations, from starts that learned potentials proposed, and r²SCAN+rVV10, optB88-vdW and RPBE are single points on those structures. optB88-vdW is close kin to rev-vdW-DF2, so their agreement shows little, and RPBE has no dispersion, so it binds large fragments too weakly. A star marks what is adsorbed. Each fragment is alone in its cell on a clean face, where a film that grows is crowded and rough. Energies are electronic, with no zero-point energy unless they say so. The slab is Sc32Si32, with its lowest 32 atoms held, in a cell of 1.16 nm² by 25 Å, with a dipole correction. Its k-mesh is 2×2 shifted for structures and 3×3 for energies, which are extrapolated from a Gaussian smearing of 0.2 eV. Each energy had a search for lower electronic states. rev-vdW-DF2's also tested for a magnet, and the other methods have spin only where it found one. Wavenumbers are with the slab held still, so by the reduced mass the stretch of a bond to one of its atoms is too low, by up to about half where that atom is much the lighter. Reactants and products are each at their lowest found, and apart, from runs that aren't among those timed here. Atoms count as bonded within 1.22 times the sum of their covalent radii plus 0.1 Å, and hollows of different stacking aren't told apart.", "search": "The learned potential PET-MAD began 18 scans and 40 guesses with the bonds half made, and refined the lowest, which it also tried at 24 other places. Another learned potential climbed from 32 copies of the lowest tops. DFT tried 3 of the lowest paths, and a lower one may exist. Moves between sites and conformers are taken to be faster than the step. One calculator jumped between all these structures, which is the likely cause of any warning on its trajectory's energy.", "known_errors": ["Against 15 barriers of small molecules on Ru, Rh, Ir and NiAl, derived from measurements (three are those of functionals that match molecular beams, one of them RPBE), the mean absolute error was 0.41 eV (46% of the mean size) in rev-vdW-DF2, 0.50 (55%) in r²SCAN+rVV10, 0.35 (39%) in optB88-vdW and 0.16 (18%) in RPBE. On average rev-vdW-DF2 put the 7 from the gas 0.56 eV (77%) too low, the 5 splittings on the surface 0.29 eV (31%) too low and the 3 recombinations 0.28 eV (22%) too high. In rev-vdW-DF2, 29 differences between them of over 0.2 eV (0.87 on average) were 58% off, and 86% had the right sign. So rev-vdW-DF2 missed our pass mark (0.2 eV and 25%, with differences under 50% off and 85% right in sign). RPBE met it. Trends between faces are barely tested. No measured case had a halogen, a precursor or a large ligand, or was on Mo or a silicide.", "A random 162 steps were searched again on PET-MAD alone, about three times as hard and from another seed. In rev-vdW-DF2 its top was over 0.1 eV lower (about 14% of a typical barrier) in 24, and that much higher in 11. Only 10 of the lower ones were converged saddles that lead to the products, and those were at most 0.5 eV lower.", "As a test of the program alone, VASP made r²SCAN+rVV10 single points on the same structures for 1099 steps of smaller fragments without spin. Its barriers differed from our DFT code's by a mean 0.004 eV (0.6% of their mean size), and by at most 0.03."], "outcome": "The top is a saddle that was converged on DFT's forces, with a negative curvature along its mode. DFT relaxations from its two sides gave the structures before and after it. Those could stop at 0.05 eV/Å, so either may be a shelf and no true minimum.", "top_above_the_reactants_eV": {"rev-vdW-DF2": 1.56, "r²SCAN+rVV10": 1.69, "optB88-vdW": 1.61, "RPBE": 1.77, "range": "0.21 eV, 13% of their mean size (0.13 eV without RPBE)"}, "reaction_energy_eV": {"rev-vdW-DF2": 0.43, "r²SCAN+rVV10": 0.5, "optB88-vdW": 0.4, "RPBE": 0.7, "range": "0.30 eV, 59% of their mean size (0.10 eV without RPBE)", "signs": "agree"}, "rates": {"about": "By transition-state theory, at kT/h over the highest in free energy of the top and the two sides, with no tunnelling, diffusion or count of equivalent paths. Where two fragments meet, a constant is per site, and is to be multiplied by both coverages. The adsorbate's atoms vibrate harmonically on a rigid slab, with imaginary modes and those under 50 cm⁻¹ raised to that, which understates the entropy of what is loosely bound.", "°C": [200, 300, 400], "forward": {"rev-vdW-DF2_zero_point_change_to_the_top_eV": -0.21, "rev-vdW-DF2_prefactor_over_the_top_at_300_°C_per_s": "2.7e+12", "log10_rate_constant_per_s": {"rev-vdW-DF2": [-2.0, 0.6, 2.4], "r²SCAN+rVV10": [-3.3, -0.6, 1.4], "optB88-vdW": [-2.5, 0.1, 2.0], "RPBE": [-4.2, -1.3, 0.8], "range": [2.2, 1.9, 1.6], "range_without_RPBE": [1.3, 1.2, 1.0]}}, "backward": {"rev-vdW-DF2_zero_point_change_to_the_top_eV": -0.04, "rev-vdW-DF2_prefactor_over_the_top_at_300_°C_per_s": "9.0e+12", "log10_rate_constant_per_s": {"rev-vdW-DF2": [1.2, 3.3, 4.7], "r²SCAN+rVV10": [0.6, 2.8, 4.3], "optB88-vdW": [0.4, 2.6, 4.2], "RPBE": [1.9, 3.9, 5.3], "range": [1.5, 1.3, 1.1], "range_without_RPBE": [0.8, 0.7, 0.5]}}}, "in_rev-vdW-DF2": {"apart": {"CH3NH*": "N to 2 Sc", "CH3N*": "C to 1 Sc; H to 1 Sc; N to 2 Sc and 1 Si", "H*": "H to 2 Sc"}, "along_the_path": {"before": {"eV_against_the_top_on_the_structures_mesh": -1.55, "parting_N5–H6_Å": 1.03, "bonded": "N to 2 Sc"}, "top": {"eV_against_the_top_on_the_structures_mesh": 0.0, "parting_N5–H6_Å": 1.57, "bonded": "C to 1 Sc; H to 1 Sc; N to 2 Sc; H to 1 Sc and 1 Si"}, "after": {"eV_against_the_top_on_the_structures_mesh": -0.66, "parting_N5–H6_Å": 2.83, "bonded": "C to 1 Sc; H to 1 Sc; N to 2 Sc; H to 2 Sc"}}, "at_the_top": {"bonds_to_the_slab_Å": {"C1–Sc(s)": [2.62], "H4–Sc(s)": [2.21], "N5–Sc(s)": [2.0, 2.3], "H6–Si(s)": [1.82], "H6–Sc(s)": [1.99]}, "own_bonds_Å": {"C1–H2": 1.12, "C1–H3": 1.11, "C1–H4": 1.15, "C1–N5": 1.42}, "bader_charge_e": -1.25, "bader_charges_e": {"C1": 0.35, "H2": -0.03, "H3": 0.02, "H4": -0.11, "N5": -1.24, "H6": -0.24}, "work_function_eV": {"clean": 2.93, "with_it": 3.06}, "d_band_centre_of_the_bonded_atoms_when_clean_eV": 1.38, "largest_move_of_a_slab_atom_Å": 0.34, "wavenumbers_cm-1": "1150i 99 175 212 303 331 390 757 1038 1078 1149 1258 1342 1378 1497 2441 2671 2904", "structure_Å": "C1 0.00 0.00 2.54; H2 -0.80 0.79 2.52; H3 0.13 -0.32 3.59; H4 0.96 0.59 2.33; N5 -0.25 -1.06 1.63; H6 -1.59 -0.57 1.00; Sc(s) 1.21 0.01 0.21; Sc(s) -0.96 -2.29 0.23; Si(s) -1.38 0.29 -0.59"}}, "run_times": ["a search for a fragment's poses with the learned potential PET-MAD (70 atoms): 139 s on 16 vCPUs (AMD EPYC).", "a search for a step's saddles with the learned potential PET-MAD (70 atoms): 544 s on 16 vCPUs (Intel Xeon).", "rev-vdW-DF2 search for a saddle and its ends in our DFT code, with the learned potential PET-MAD choosing the steps (70 atoms): 672 s on 16 vCPUs (Intel Xeon).", "rev-vdW-DF2 relaxation of a slab in our DFT code (64 atoms): 66 s on 16 vCPUs (Intel Xeon).", "rev-vdW-DF2 single point on a slab in our DFT code, with a search for lower electronic states, 3 runs (64 to 70 atoms): 26 to 242 s each on 16 vCPUs (AMD EPYC, Intel Xeon).", "r²SCAN+rVV10 single point on a slab in our DFT code, with a search for lower electronic states, 2 runs (64 to 70 atoms): 99 to 134 s each on 16 vCPUs (AMD EPYC, Intel Xeon).", "optB88-vdW single point on a slab in our DFT code, with a search for lower electronic states, 2 runs (64 to 70 atoms): 34 to 44 s each on 16 vCPUs (AMD EPYC).", "RPBE single point on a slab in our DFT code, with a search for lower electronic states, 2 runs (64 to 70 atoms): 45 to 48 s each on 16 vCPUs (Intel Xeon).", "searches for saddles and their ends with a learned potential, and not DFT (70 atoms): 24 s on one shared H100.", "rev-vdW-DF2 force constants of an adsorbate by finite differences in our DFT code (70 atoms): 779 s on 16 vCPUs (AMD EPYC)."]}